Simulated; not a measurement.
{"formula": "Th(C2O4)2·2H2O", "space_group": "C2/c", "property": "effective masses", "method": {"name": "r²SCAN+rVV10 without spin–orbit coupling or phonons, as the bare bands' conductivity masses, averaged over each edge's carriers at 300 K", "program": "The DFT code and BoltzTraP2 26.3.1"}, "notes": ["The layers lie in the bc plane.", "A carrier's mass is the harmonic mean over directions.", "The distance to the next band is the least at one k-point, among the states within 0.1 eV of the edge.", "Values are capped at 50 mₑ. A heavier mass is only rough, and the interpolation's noise can make it far too light.", "In reality an actinide's 5f bands are much changed by spin–orbit coupling and by correlation, which are left out, so the figures for any edge that is made of them are only a rough guide.", "Coordinates of k are in the reciprocal axes of the conventional cell.", "The remaining notes are on the crystal's structure and ground state.", "The gap in r²SCAN+rVV10 is typically 20 to 30% too narrow, by our tests."], "caution": "Some of these results are doubtful; see the notes after them.", "structure": {"cell": {"a": 9.95, "b": 8.611, "c": 9.644, "beta": 90.98}, "sites": [["Th", "4e", 0, 0.2455, 0.25], ["H", "8f", 0.196, 0.2522, 0.6452], ["H", "8f", 0.2083, 0.1284, 0.768], ["C", "8f", 0.0509, 0.4536, 0.5436], ["C", "8f", 0.0685, 0.0317, 0.9769], ["O", "8f", 0.0839, 0.3223, 0.4988], ["O", "8f", 0.0933, 0.484, 0.1526], ["O", "8f", 0.1074, 0.0145, 0.3598], ["O", "8f", 0.1289, 0.1217, 0.0571], ["O", "8f", 0.2476, 0.2848, 0.278]], "relaxed_in": "r²SCAN+rVV10", "starting_structure": "a measured one from the Crystallography Open Database"}, "values": {"electron_mass_mₑ": 13, "electron_masses_by_direction_mₑ": {"at 8° from c": 7.4, "along b": 11, "at 8° from the normal to the bc plane": "over 50"}, "electron_mass_within_layers_mₑ": 8.9, "electron_density_of_states_mass_mₑ": 13, "effective_density_of_conduction_states_at_300_K_per_cm3": 1.2e+21, "conduction_bottom_at": "zone-boundary point k = (1, 0, 0)", "distance_to_the_next_conduction_band_eV": 0.0, "hole_mass_mₑ": 6.7, "hole_masses_by_direction_mₑ": {"at 11° from c": 4.1, "at 11° from the normal to the bc plane": 8.1, "along b": 12}, "hole_mass_within_layers_mₑ": 6.2, "hole_density_of_states_mass_mₑ": 7.3, "effective_density_of_valence_states_at_300_K_per_cm3": 4.9e+20, "valence_top_at": "Γ", "distance_to_the_next_valence_band_eV": 0.0}, "ground_state": {"method": "r²SCAN+rVV10", "program": "dft", "energy_above_hull_meV_per_atom": 68, "magnetic_order": "none"}, "notes_on_the_results": {"notes": ["Electrons, whose edge lies at the zone-boundary point k = (1, 0, 0): 7.40 mₑ at 8° from c, 11.1 along b and 72 at 8° from the normal to the bc plane, with a harmonic mean of 12.5. Within the layers the mass runs from 7.52 mₑ along c to 11.1 along b, with a harmonic mean of 8.95. Their density-of-states mass, with all bands and valleys, is 13.1 mₑ. At the edge's own wavevector, the next band lies 0.13 eV higher. Among the states within 0.1 eV of the edge, that vertical distance falls to zero."], "on_the_method": {"known_error": "We have no test on bands as narrow as its electrons' and holes', whose masses depend strongly on the functional, and whose real carriers often hop as small polarons."}}, "run_times": {"this_property": ["r²SCAN+rVV10 single point with band energies, 5 runs (38 atoms, 24 k-points): from 10 s (bands at 44 k-points) to 62 s (bands at 320 k-points) on 16 vCPUs (AMD EPYC), summing to 3.4 min.", "BoltzTraP2, band interpolation and Boltzmann transport (38 atoms, 8 bands, 464 irreducible k-points): 6 s on 4 vCPUs (AMD EPYC).", "Together these used 55 vCPU-minutes."]}}